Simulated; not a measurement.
{"formula": "Na2EuF6", "space_group": "Amm2", "property": "Mössbauer parameters", "of": {"nucleus": "151Eu"}, "method": {"name": "r²SCAN", "program": "dft", "known_error": "In our tests its isomer shifts missed 26 measured ones by 1.3 mm/s on average, of a range of 14."}, "notes": ["The parameters are for atoms at rest. Velocities are for the γ ray of 21.54 keV. The coupling is eQVzz, for the ground level's tabulated quadrupole moment Q of +903 mb (Stone, IAEA, INDC(NDS)-0833, 2021).", "The isomer shift is against EuF₃, from the density at the nucleus by a straight line that is fitted to the measured shifts of 26 sites. It spreads the shifts of Eu(II) about half as widely again as they are measured. For Eu(III) it has held only in oxides and a fluoride. Beside Cl and Br, r²SCAN left that ion partly divalent, and its shift 4 mm/s too low. We haven't compared this nucleus's calculated couplings with measured ones.", "Spin–orbit coupling is left out, which can move the gradients at and beside Eu. In our tests it moved some heavy elements' by next to nothing, and Bi's in Bi₂Se₃ by over half.", "The gradients are those of the magnetic state, whose order, uneven filling of the orbitals or slight distortion can give a site a gradient or an asymmetry that the structure's symmetry forbids.", "The remaining notes are on the crystal's structure and ground state.", "r²SCAN puts Eu's filled 4f levels too high, which narrows the gap of a compound of divalent Eu or closes it, and its volume can be 5% too small. It also binds trivalent Eu too weakly, by about 0.6 eV for each Eu atom beyond its usual error, in our test against measurement.", "Beside the open 4f shell of trivalent Ce, Eu or Yb, the gap in r²SCAN usually opens at the 4f levels, and was 4 to 8 times too narrow in our tests on five oxides.", "r²SCAN can choose the wrong magnetic order, or give one to a crystal that really has none."], "caution": "The crystal's structure or ground state is in some doubt; see the notes after the results.", "structure": {"cell": {"a": 3.6, "b": 10.256, "c": 5.932}, "sites": [["Na", "4d", 0, 0.1669, 0], ["Eu", "2b", 0.5, 0, 0.4993], ["F", "2a", 0, 0, 0.7513], ["F", "2b", 0.5, 0, 0.1245], ["F", "4d", 0, 0.125, 0.3728], ["F", "4e", 0.5, 0.196, 0.6665]], "relaxed_in": "r²SCAN", "starting_structure": "a guess, made by putting other elements into another crystal's structure, and relaxing or resizing it with learned potentials"}, "values": {"sites": {"Eu": {"isomer_shift_mm_per_s": 8.0, "quadrupole_coupling_mm_per_s": null}}}, "ground_state": {"method": "r²SCAN", "program": "dft", "energy_above_hull_meV_per_atom": 38, "magnetic_order": "ferromagnetic"}, "notes_on_the_results": {"notes": ["At Eu the calculation gives a quadrupole coupling eQVzz of +3.14 mm/s, from Vzz = +2.50 along c (towards a neighbouring F) and η = 0.40, with Vzz in 10²¹ V/m².", "No quadrupole coupling is given as a value, since the f shell isn't half full, and this calculation can't be relied on for which of its orbitals are filled.", "No hyperfine field is given, since in our tests at Eu and Gd its contact part was 3 to 8 times the whole measured field.", "The remaining notes are on the crystal's structure and ground state.", "The crystal's relaxation began in space group P321 with 9 atoms in the primitive cell, and didn't keep that symmetry.", "Its Eu has a moment of about 6 μB, which marks it as trivalent, or nearly so. The real trivalent ion has no moment in its ground state, since its orbital moment, which is left out here, cancels its spin. r²SCAN also puts its one empty majority-spin 4f level at or just above the Fermi level, which closes any real gap or makes it far too narrow."]}, "run_times": {"this_property": ["r²SCAN single point with electric field gradients, 2 runs (9 atoms, spin-polarised): 4.3 min (1,664 k-points) and 8.9 min (3,584 k-points) on 16 vCPUs (Intel Xeon)."]}}